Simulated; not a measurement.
{"material": "amorphous DyLaO₃ on monolayer MoS₂", "family": "amorphous insulators on monolayer channels", "design": {"channel": "MoS2", "host": "Dy", "guest": "La", "share": 0.5, "nitrogen": 0}, "what": "one periodic stack of partly crystallised DyLaO₃ and monolayer MoS₂, with two interfaces", "formula": "Dy21La21Mo12H8O67S24", "method": "A stack is periodic, with one perfect trigonal prismatic sheet of 12 formula units between the two faces of a film of the insulator. The film was melted and quenched alone by the learned potential PET-MAD, with every mass set to 25 u, and four hydrogens on each face, which extra anions balance (two H₂O in an oxide). Restraints kept it within 21 Å, the anions apart, and each hydrogen on an anion near its face. That potential, with D3's dispersion, laid the sheet on the film and set the stack's height. Then r²SCAN+rVV10 relaxed its atoms for up to about eight steps at Γ, and r²SCAN at one other k-point lined up the sheet and the film's middle by the potentials at their atoms. The insulator's edges are medians over 6 cells of the glass alone, which PET-MAD quenched and r²SCAN relaxed. They are from PBE0 with 1/ε∞ of exact exchange, in one snapshot of PET-MAD's zero-point and 300 K vibrations. The sheet is cut from the 2H crystal, as r²SCAN+rVV10 relaxes that. Its edges are the free sheet's in HSE06, each moved as spin–orbit coupling moves r²SCAN's. The code is our DFT code, but for the crystal, the spin–orbit shifts and the glass's ε∞, which are VASP's.", "check_against_measurements": {"summary": "This method failed its check, against 20 barriers for holes by photoemission on MoS₂ and WS₂ of one or more layers. A change of insulator was 1.31 eV off (root mean square), where 0.5 was allowed and predicting no change gives 1.28. The values were 1.0 eV off, and the worst, one each of TiO₂ and ZnO, 2.5 eV. Three changes of channel on silica were 0.95 eV off, against 0.57. Six conduction edges by internal photoemission were from 0.4 eV too low to 1.4 eV too high. These figures are from before hydrogen was tethered to the anions in the melt. The channel's gap, which the barrier for electrons subtracts, is unchecked, as are the density, the permittivity and the bonds.", "properties": {}}, "known_limit": "Where our DFT code holds a lanthanide's 4f shell in the core, it uses pslibrary's PAW files with an added f projector. That projector was set by agreement with VASP, so a repeat in VASP isn't wholly independent.", "caveats": ["The barriers rest on the dipoles of the film's faces, which the potential and the assumed amount of hydrogen set, and the standard errors leave that out. The potential feels no long-range field, and nothing keeps a film unpolarised. So a stack's barriers are for the film's middle, between faces whose own can differ by 2 eV. An insulator that is grown on a sheet may meet it quite differently, and its screening of the sheet's gap isn't included.", "A stack has a gap if r²SCAN gives it over 0.3 eV at its one k-point. The others are averaged in, and the mean is unsound if they are the majority.", "The learned potential treated Dy as Y. DFT has Dy with its 4f shell in the core, so the edges leave out any 4f levels.", "By our own rule, a cell is partly crystallised if its cations' strongest Bragg peak is over half a perfect crystal's. Glassy ones have 0.15 to 0.4 of it, and some lie between.", "The hybrid's gaps of these glasses can miss those of real films by about 2 eV either way. Silica's is 9.9 eV against a measured 8.9 (Afanas'ev and Stesmans, 2000).", "The quick quench leaves defects in some films, such as molecules of water, or silicon with under four anions."], "this_stack": {"electron_barrier_ev": 3.287, "hole_barrier_ev": -0.099, "r2scan_gap_at_one_k_point_ev": 0.698}, "mean_of_all_stacks": {"electron_barrier_ev": 3.378, "hole_barrier_ev": -0.187, "percent_with_a_gap": 100.0}, "partly_crystallised": true, "strongest_bragg_peak_of_the_cations": 0.72, "closest_pair_across_without_hydrogen": {"atoms": "S–O", "angstrom": 2.83}, "hydrogens_on_no_anion": 0, "oxygens_with_two_or_more_hydrogens": 0, "quench_ps": 15.0, "structure_from_learned_potential": {"lattice_angstrom": [[11.0, 0.0, 0.0], [-5.5, 9.526, 0.0], [0.0, 0.0, 24.303]], "sites_fractional": [["Mo", 0.1862, 0.6906, 0.0501], ["S", 0.8507, 0.3541, 0.9872], ["S", 0.8511, 0.3541, 0.115], ["Mo", 0.3525, 0.0199, 0.0494], ["S", 0.0183, 0.6871, 0.9855], ["S", 0.0196, 0.6894, 0.1145], ["Mo", 0.1846, 0.1872, 0.0497], ["S", 0.8523, 0.8542, 0.9855], ["S", 0.851, 0.853, 0.1137], ["Mo", 0.3544, 0.523, 0.0487], ["S", 0.0173, 0.1887, 0.9866], ["S", 0.0184, 0.1875, 0.1141], ["Mo", 0.5188, 0.8548, 0.0492], ["S", 0.1848, 0.523, 0.9874], ["S", 0.1889, 0.5238, 0.113], ["Mo", 0.5195, 0.3541, 0.0497], ["S", 0.1841, 0.0198, 0.9857], ["S", 0.1839, 0.0191, 0.1127], ["Mo", 0.6861, 0.6879, 0.0493], ["S", 0.3517, 0.353, 0.9859], ["S", 0.3521, 0.3573, 0.1122], ["Mo", 0.8507, 0.0195, 0.05], ["S", 0.5206, 0.6893, 0.985], ["S", 0.5192, 0.6888, 0.1129], ["Mo", 0.6848, 0.1872, 0.0505], ["S", 0.3516, 0.8536, 0.9851], ["S", 0.3543, 0.8552, 0.1138], ["Mo", 0.8518, 0.521, 0.0507], ["S", 0.5196, 0.1875, 0.9859], ["S", 0.5175, 0.1867, 0.1138], ["Mo", 0.0167, 0.8527, 0.0494], ["S", 0.6865, 0.5207, 0.9858], ["S", 0.6842, 0.5217, 0.1141], ["Mo", 0.017, 0.3545, 0.0509], ["S", 0.6858, 0.0225, 0.9857], ["S", 0.6841, 0.0193, 0.1139], ["O", 0.3374, 0.2036, 0.6806], ["O", 0.5019, 0.0111, 0.4795], ["La", 0.7635, 0.0834, 0.4416], ["La", 0.1257, 0.4192, 0.8669], ["O", 0.6445, 0.0346, 0.3606], ["O", 0.9051, 0.3809, 0.8649], ["O", 0.3625, 0.2947, 0.3955], ["La", 0.4758, 0.739, 0.8471], ["La", 0.5555, 0.3221, 0.5997], ["La", 0.14, 0.6366, 0.2988], ["La", 0.1498, 0.1774, 0.7592], ["O", 0.0244, 0.1762, 0.6256], ["O", 0.4794, 0.6229, 0.4094], ["Dy", 0.4055, 0.3024, 0.3018], ["Dy", 0.8937, 0.9565, 0.6539], ["O", 0.6017, 0.5609, 0.4965], ["O", 0.55, 0.2767, 0.5012], ["O", 0.1275, 0.2937, 0.4579], ["O", 0.7021, 0.9696, 0.6509], ["Dy", 0.4589, 0.9414, 0.2995], ["O", 0.044, 0.9501, 0.7153], ["Dy", 0.105, 0.8231, 0.4123], ["La", 0.0409, 0.0883, 0.5236], ["O", 0.8613, 0.8575, 0.5721], ["Dy", 0.7477, 0.4594, 0.4724], ["O", 0.295, 0.4138, 0.7192], ["O", 0.687, 0.4435, 0.3857], ["La", 0.2397, 0.9578, 0.6593], ["La", 0.7791, 0.195, 0.7033], ["La", 0.6216, 0.6925, 0.572], ["O", 0.2633, 0.8444, 0.2523], ["O", 0.9705, 0.2114, 0.3388], ["Dy", 0.7964, 0.607, 0.3255], ["O", 0.8916, 0.4981, 0.2884], ["O", 0.298, 0.2671, 0.5473], ["O", 0.069, 0.7052, 0.6255], ["O", 0.2825, 0.5714, 0.4982], ["La", 0.0964, 0.2627, 0.2508], ["O", 0.7181, 0.7515, 0.3462], ["O", 0.7732, 0.5544, 0.5831], ["O", 0.7135, 0.8872, 0.8491], ["Dy", 0.4932, 0.8488, 0.6938], ["La", 0.3881, 0.7755, 0.4347], ["Dy", 0.0621, 0.453, 0.4519], ["Dy", 0.2247, 0.6572, 0.5687], ["O", 0.8929, 0.6986, 0.4599], ["O", 0.5281, 0.0584, 0.7053], ["O", 0.5767, 0.841, 0.2661], ["O", 0.1555, 0.4711, 0.6248], ["Dy", 0.4933, 0.2078, 0.7501], ["O", 0.8091, 0.1751, 0.2461], ["O", 0.4328, 0.0648, 0.5953], ["O", 0.2701, 0.79, 0.7216], ["Dy", 0.3772, 0.4301, 0.4664], ["O", 0.2266, 0.6313, 0.8211], ["O", 0.0493, 0.1493, 0.8559], ["La", 0.822, 0.8234, 0.7805], ["Dy", 0.9833, 0.7424, 0.5479], ["La", 0.8103, 0.1268, 0.8382], ["O", 0.1876, 0.1227, 0.3129], ["O", 0.8561, 0.15, 0.5308], ["O", 0.6, 0.5176, 0.2701], ["O", 0.2906, 0.0791, 0.7915], ["O", 0.432, 0.9296, 0.8465], ["O", 0.526, 0.1845, 0.3122], ["Dy", 0.8222, 0.4606, 0.8042], ["Dy", 0.488, 0.642, 0.3165], ["La", 0.7823, 0.2873, 0.3264], ["O", 0.8617, 0.0477, 0.7519], ["O", 0.3051, 0.1987, 0.2208], ["O", 0.3284, 0.9367, 0.3822], ["Dy", 0.5303, 0.5268, 0.7156], ["O", 0.6304, 0.849, 0.4942], ["La", 0.6077, 0.0145, 0.5665], ["O", 0.7442, 0.258, 0.6156], ["O", 0.6419, 0.4031, 0.6958], ["O", 0.9638, 0.0133, 0.2343], ["O", 0.6942, 0.227, 0.7884], ["O", 0.3064, 0.4346, 0.2923], ["Dy", 0.7111, 0.7454, 0.4373], ["O", 0.4354, 0.7791, 0.6079], ["O", 0.2024, 0.8048, 0.5067], ["O", 0.0844, 0.4631, 0.2271], ["O", 0.0172, 0.7854, 0.3276], ["O", 0.8332, 0.3238, 0.4302], ["La", 0.4789, 0.1622, 0.4078], ["Dy", 0.9479, 0.3297, 0.583], ["O", 0.9211, 0.4637, 0.723], ["La", 0.7949, 0.9657, 0.2978], ["O", 0.7574, 0.7146, 0.6918], ["O", 0.9888, 0.5037, 0.5278], ["Dy", 0.3218, 0.0443, 0.5195], ["O", 0.0511, 0.3265, 0.781], ["O", 0.9015, 0.9839, 0.4287], ["Dy", 0.2583, 0.3333, 0.6283], ["O", 0.4851, 0.4989, 0.6272], ["O", 0.5326, 0.718, 0.7546], ["O", 0.586, 0.4396, 0.7986], ["O", 0.1376, 0.9697, 0.5766], ["O", 0.1249, 0.6307, 0.4006], ["O", 0.176, 0.0355, 0.4534], ["O", 0.3861, 0.4917, 0.8639], ["O", 0.3643, 0.7341, 0.3385], ["La", 0.1937, 0.8342, 0.8039], ["La", 0.1301, 0.9515, 0.2493], ["La", 0.1622, 0.529, 0.724], ["Dy", 0.855, 0.5846, 0.667], ["O", 0.9384, 0.6976, 0.8037], ["Dy", 0.1138, 0.1553, 0.3901], ["H", 0.9913, 0.4426, 0.2169], ["H", 0.3573, 0.2248, 0.1871], ["H", 0.6059, 0.5265, 0.2307], ["H", 0.7666, 0.1567, 0.2103], ["H", 0.4563, 0.0195, 0.8621], ["H", 0.0645, 0.1048, 0.8872], ["H", 0.5319, 0.447, 0.8288], ["H", 0.4067, 0.4574, 0.8972]]}, "structure_after_r2scan": {"lattice_angstrom": [[11.0, 0.0, 0.0], [-5.5, 9.526, 0.0], [0.0, 0.0, 24.303]], "sites_fractional": [["Mo", 0.1539, 0.7323, 0.0501], ["S", 0.8214, 0.3992, 0.9865], ["S", 0.8202, 0.397, 0.1156], ["Mo", 0.3203, 0.0639, 0.05], ["S", 0.9851, 0.7307, 0.9866], ["S", 0.9873, 0.7309, 0.1155], ["Mo", 0.1523, 0.2292, 0.0524], ["S", 0.8201, 0.8972, 0.9864], ["S", 0.8186, 0.8965, 0.1161], ["Mo", 0.3192, 0.5645, 0.0508], ["S", 0.9872, 0.2307, 0.9876], ["S", 0.9853, 0.2305, 0.1159], ["Mo", 0.486, 0.8973, 0.0498], ["S", 0.1529, 0.5647, 0.9861], ["S", 0.1543, 0.5672, 0.1148], ["Mo", 0.4865, 0.3972, 0.0509], ["S", 0.1517, 0.0635, 0.9871], ["S", 0.1524, 0.0607, 0.1153], ["Mo", 0.6533, 0.7312, 0.0505], ["S", 0.317, 0.3945, 0.9881], ["S", 0.32, 0.3988, 0.1158], ["Mo", 0.8197, 0.0625, 0.0511], ["S", 0.486, 0.7299, 0.9858], ["S", 0.4863, 0.7318, 0.1149], ["Mo", 0.6554, 0.2317, 0.05], ["S", 0.3196, 0.8981, 0.9854], ["S", 0.3206, 0.8979, 0.1146], ["Mo", 0.8197, 0.5635, 0.0513], ["S", 0.4876, 0.2318, 0.9858], ["S", 0.4891, 0.2303, 0.1139], ["Mo", 0.9847, 0.8967, 0.0512], ["S", 0.6534, 0.5636, 0.9866], ["S", 0.6527, 0.5644, 0.1152], ["Mo", 0.9869, 0.3987, 0.0511], ["S", 0.6548, 0.0642, 0.9858], ["S", 0.6521, 0.0632, 0.1144], ["O", 0.3458, 0.1893, 0.6825], ["O", 0.5056, 0.9956, 0.4798], ["La", 0.7743, 0.0714, 0.4403], ["La", 0.1402, 0.4053, 0.8681], ["O", 0.6497, 0.0247, 0.3598], ["O", 0.9146, 0.3571, 0.8714], ["O", 0.3679, 0.2822, 0.3951], ["La", 0.492, 0.7215, 0.8425], ["La", 0.5619, 0.309, 0.5971], ["La", 0.1487, 0.6274, 0.2982], ["La", 0.1632, 0.1603, 0.7592], ["O", 0.0297, 0.1611, 0.6286], ["O", 0.4873, 0.6087, 0.4081], ["Dy", 0.4145, 0.2974, 0.3036], ["Dy", 0.9052, 0.9389, 0.6545], ["O", 0.6084, 0.5473, 0.4962], ["O", 0.5577, 0.2644, 0.4992], ["O", 0.1345, 0.2802, 0.4579], ["O", 0.7123, 0.9494, 0.6504], ["Dy", 0.4658, 0.9336, 0.2994], ["O", 0.0557, 0.9308, 0.7173], ["Dy", 0.1102, 0.8082, 0.4131], ["La", 0.0477, 0.0719, 0.5237], ["O", 0.8687, 0.8409, 0.5727], ["Dy", 0.7577, 0.4484, 0.4717], ["O", 0.3031, 0.3981, 0.7203], ["O", 0.7, 0.44, 0.3838], ["La", 0.2497, 0.9401, 0.6593], ["La", 0.7922, 0.1769, 0.7022], ["La", 0.6284, 0.68, 0.5712], ["O", 0.271, 0.8351, 0.2494], ["O", 0.9767, 0.1995, 0.3402], ["Dy", 0.8048, 0.5998, 0.3229], ["O", 0.8976, 0.4886, 0.2849], ["O", 0.3042, 0.2504, 0.5481], ["O", 0.0767, 0.6854, 0.6251], ["O", 0.2895, 0.5579, 0.4969], ["La", 0.1044, 0.2567, 0.2528], ["O", 0.727, 0.7443, 0.3449], ["O", 0.7826, 0.5357, 0.5812], ["O", 0.7298, 0.8664, 0.8498], ["Dy", 0.5044, 0.8316, 0.6921], ["La", 0.3964, 0.7635, 0.4346], ["Dy", 0.0691, 0.4392, 0.4509], ["Dy", 0.2322, 0.6426, 0.5681], ["O", 0.8999, 0.686, 0.4603], ["O", 0.5401, 0.0411, 0.7055], ["O", 0.5844, 0.8345, 0.2641], ["O", 0.1666, 0.4569, 0.6238], ["Dy", 0.5097, 0.1945, 0.7486], ["O", 0.8195, 0.1695, 0.2458], ["O", 0.4405, 0.0513, 0.5953], ["O", 0.2834, 0.7725, 0.7216], ["Dy", 0.3842, 0.4183, 0.4662], ["O", 0.2373, 0.6151, 0.8229], ["O", 0.0696, 0.1411, 0.8597], ["La", 0.8388, 0.7998, 0.7801], ["Dy", 0.9899, 0.7261, 0.5483], ["La", 0.8275, 0.1083, 0.8367], ["O", 0.1936, 0.1214, 0.3113], ["O", 0.8662, 0.1375, 0.5302], ["O", 0.6061, 0.5081, 0.2694], ["O", 0.3088, 0.067, 0.7925], ["O", 0.4532, 0.9135, 0.848], ["O", 0.5296, 0.1739, 0.3107], ["Dy", 0.8418, 0.4421, 0.8063], ["Dy", 0.4965, 0.6346, 0.3164], ["La", 0.7856, 0.28, 0.3273], ["O", 0.8756, 0.0283, 0.7516], ["O", 0.3135, 0.2036, 0.2196], ["O", 0.3312, 0.924, 0.3801], ["Dy", 0.5399, 0.5081, 0.7146], ["O", 0.6383, 0.8358, 0.4927], ["La", 0.6162, 0.0018, 0.5662], ["O", 0.7557, 0.2453, 0.6154], ["O", 0.6483, 0.3835, 0.6934], ["O", 0.9729, 0.0027, 0.2292], ["O", 0.7093, 0.2121, 0.7884], ["O", 0.3138, 0.4296, 0.2924], ["Dy", 0.72, 0.7319, 0.4367], ["O", 0.4437, 0.7663, 0.6065], ["O", 0.2073, 0.7902, 0.5057], ["O", 0.0889, 0.4539, 0.2224], ["O", 0.0275, 0.7761, 0.3267], ["O", 0.8389, 0.3125, 0.4299], ["La", 0.4834, 0.1471, 0.4085], ["Dy", 0.9574, 0.3166, 0.582], ["O", 0.9301, 0.4454, 0.7233], ["La", 0.8017, 0.9578, 0.2964], ["O", 0.7695, 0.6934, 0.6921], ["O", 0.9981, 0.4902, 0.5267], ["Dy", 0.3268, 0.0277, 0.5197], ["O", 0.056, 0.3103, 0.7841], ["O", 0.9101, 0.9685, 0.4285], ["Dy", 0.2648, 0.3165, 0.6291], ["O", 0.4917, 0.4853, 0.6275], ["O", 0.5443, 0.7007, 0.7523], ["O", 0.616, 0.4339, 0.7979], ["O", 0.1438, 0.9522, 0.5781], ["O", 0.1296, 0.6163, 0.3991], ["O", 0.1829, 0.0217, 0.4531], ["O", 0.4052, 0.4781, 0.8649], ["O", 0.3727, 0.7259, 0.3374], ["La", 0.2114, 0.8214, 0.8039], ["La", 0.1415, 0.9462, 0.2518], ["La", 0.1713, 0.5139, 0.7231], ["Dy", 0.8613, 0.5614, 0.6657], ["O", 0.9584, 0.6806, 0.8068], ["Dy", 0.1202, 0.1412, 0.3912], ["H", 0.9915, 0.4311, 0.2214], ["H", 0.3758, 0.2352, 0.1885], ["H", 0.6061, 0.515, 0.2299], ["H", 0.7724, 0.1486, 0.2108], ["H", 0.4841, 0.0113, 0.8535], ["H", 0.0884, 0.0928, 0.8887], ["H", 0.5635, 0.4404, 0.8288], ["H", 0.4196, 0.4244, 0.8927]]}, "definitions": "The barrier for holes is the channel's valence edge less the insulator's, and that for electrons is the insulator's conduction edge less the channel's. By our own rule, the glass's valence edge passes over one filled level for every 20 anions, which in oxides usually puts it 0.2 to 0.7 eV under the highest, and with nitrogen can put it further. Its conduction edge passes over up to as many empty levels that are spread over fewer than ten atoms.", "run_times": ["r²SCAN and HSE06 on the channel in our DFT code, 2 runs (3 to 12 atoms): 8 to 30 s each on 16 vCPUs (AMD EPYC, Intel Xeon).", "melt, quench and vibrations of the glass with PET-MAD, 6 runs (95 atoms): 1,650 to 1,878 s each on 4 vCPUs (AMD EPYC).", "r²SCAN relaxation of the glass in our DFT code, 6 runs (95 atoms): 185 to 616 s each on 16 vCPUs (AMD EPYC, Intel Xeon).", "levels of the glass in our DFT code, once with HSE06 and twice with dielectric-dependent PBE0, 6 runs (95 atoms): 263 to 731 s each on 16 vCPUs (AMD EPYC, Intel Xeon).", "melt and quench of the film with PET-MAD, 16 runs (117 atoms): 627 to 2,096 s each on 4 vCPUs (AMD EPYC, Intel Xeon).", "relaxation of the sheet on the film with PET-MAD and D3, 16 runs (153 atoms): 317 to 634 s each on 4 vCPUs (AMD EPYC).", "r²SCAN+rVV10 relaxation of the stack in our DFT code, 16 runs (153 atoms): 85 to 170 s each on 16 vCPUs (AMD EPYC)."]}